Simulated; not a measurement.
{"formula": "In5Cl9", "space_group": "R-3c", "property": "effective masses", "method": {"name": "r²SCAN+rVV10 without spin–orbit coupling or phonons, as the bare bands' conductivity masses, averaged over each edge's carriers at 300 K", "program": "The DFT code and BoltzTraP2 26.3.1", "known_error": "We have no test on bands as narrow as its holes', whose masses depend strongly on the functional, and whose real carriers often hop as small polarons, while in our tests the electrons' masses of 12 semiconductors were 8% off HSE06's."}, "notes": ["A carrier's mass is the harmonic mean over directions.", "The distance to the next band is the least at one k-point, among the states within 0.1 eV of the edge.", "Coordinates of k are in the reciprocal axes of the conventional cell.", "The remaining notes are on the crystal's structure and ground state.", "The gap of a halide in r²SCAN+rVV10 is typically 25 to 35% too narrow, by our tests."], "values": {"electron_mass_mₑ": 0.6, "electron_masses_by_direction_mₑ": {"in the ab plane": 0.65, "along c": 0.52}, "electron_density_of_states_mass_mₑ": 1.0, "effective_density_of_conduction_states_at_300_K_per_cm3": 2.5e+19, "conduction_bottom_at": "near k = (0, 0, 1)", "distance_to_the_next_conduction_band_eV": 0.22, "hole_mass_mₑ": 4.2, "hole_masses_by_direction_mₑ": {"in the ab plane": 4.2, "along c": 4.2}, "hole_density_of_states_mass_mₑ": 10, "effective_density_of_valence_states_at_300_K_per_cm3": 8.1e+20, "valence_top_at": "near k = (0.05, 0.14, 0.85)", "distance_to_the_next_valence_band_eV": 0.0}, "structure": {"cell": {"a": 12.248, "c": 17.315}, "sites": [["In", "12c", 0, 0, 0.1465], ["In", "18e", 0.3216, 0, 0.25], ["Cl", "18e", 0.8414, 0, 0.25], ["Cl", "36f", 0.0101, 0.1835, 0.4144]], "relaxed_in": "r²SCAN+rVV10", "starting_structure": "a measured one from the Crystallography Open Database"}, "ground_state": {"method": "r²SCAN+rVV10", "program": "dft", "energy_above_hull_meV_per_atom": 19, "magnetic_order": "none"}, "run_times": {"this_property": ["r²SCAN+rVV10 single point with band energies, 7 runs (28 atoms, 3×3×3 k-mesh): from 7 s (bands at 2 k-points) to 94 s (bands at 320 k-points) on 16 vCPUs (AMD EPYC), summing to 5.4 min.", "BoltzTraP2, band interpolation and Boltzmann transport (28 atoms, 8 bands, 496 irreducible k-points): 8 s on 4 vCPUs (Intel Xeon).", "Together these used 87 vCPU-minutes."]}}